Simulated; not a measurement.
{"formula": "Ag5(PO4)F2", "space_group": "Amm2", "property": "lattice thermal conductivity", "of": {"temperature_K": 300}, "method": {"name": "harmonic phonons by finite displacements in r²SCAN", "program": "Our DFT code for the forces and phonopy 4.13 for the interpolation, with our own scripts for the force constants and sums", "known_error": "In our tests of r²SCAN, 11 of 136 crystals with a measured structure had an imaginary mode, and in 7 crystals whose lowest mode was at 20i to 73i cm⁻¹, VASP's lay within 9 cm⁻¹ of it."}, "notes": ["Wavevectors q are in the reciprocal axes of the conventional cell.", "The remaining notes are on the crystal's structure and ground state.", "r²SCAN puts Cu's and Ag's filled d levels too high, so such a compound's gap is typically 0.8 to 1.5 eV too narrow, and can close."], "caution": "The crystal's structure or ground state is in some doubt; see the notes after the results.", "values": {"conductivity_W_per_m_K": null}, "structure": {"cell": {"a": 6.813, "b": 8.849, "c": 5.519}, "sites": [["Ag", "2a", 0, 0, 0], ["Ag", "8f", 0.2594, 0.1649, 0.3934], ["P", "2b", 0.5, 0, 0.8863], ["O", "4c", 0.3182, 0, 0.0546], ["O", "4e", 0.5, 0.1438, 0.7273], ["F", "4d", 0, 0.1886, 0.6669]], "relaxed_in": "r²SCAN", "starting_structure": "a calculated one, made by putting other elements into a structure from the Materials Project or the Crystallography Open Database and relaxing it with the learned potential PET-OMat"}, "ground_state": {"method": "r²SCAN", "program": "our DFT code", "energy_above_hull_meV_per_atom": 22, "magnetic_order": "none"}, "notes_on_the_results": {"notes": ["No conductivity was calculated, since the Boltzmann equation needs every phonon to be real.", "There are imaginary modes at 2 of the 6 wavevectors that were calculated. The lowest calculated mode is 15i cm⁻¹ at q = (1/2, 0, 0). It has 78% of its kinetic energy on Ag and 15% on O, and moves the atoms mostly along b. O moves furthest. So the crystal would probably distort at 0 K, unless zero-point motion prevents it. Heat can make such a structure stable, which harmonic phonons can't show.", "The remaining notes are on the crystal's structure and ground state.", "The crystal's relaxation moved far from the starting structure."]}, "run_times": {"this_property": ["Our DFT code, r²SCAN single point (12 atoms, 384 k-points): 47 s on 4 vCPUs (AMD EPYC).", "Our DFT code, r²SCAN single point, 92 runs: from 17 s (12 atoms, 384 k-points) to 57 s (24 atoms, 192 k-points) on 16 vCPUs (AMD EPYC), summing to 61 min.", "Our DFT code, r²SCAN DFPT permittivity and Born charges with their ground state (12 atoms, 240 k-points, further k-points of its own for the field's response): 4.5 min on 4 vCPUs (Intel Xeon 6975P-C).", "phonopy, phonon spectrum and thermal properties from given force constants (12 atoms): 5 s on 4 vCPUs (Intel Xeon).", "phonopy, phonon density of states from given force constants (12 atoms): 2 s on 4 vCPUs (Intel Xeon).", "Together these used 17 vCPU-hours."]}}